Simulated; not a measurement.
{"formula": "NbMnRuSi", "space_group": "F-43m", "property": "Bader charges", "method": {"name": "r²SCAN, with Bader's analysis of the density", "program": "our DFT code", "known_error": "In our tests on over 100 crystals, our DFT code's and VASP's mean charges of an element differed by 0.01 e in the median, and by about 0.3 e at most, in perchlorates, where our DFT code's match a calculation with all the electrons."}, "notes": ["A Bader charge is not an oxidation state: in a salt it's usually smaller, and in an alloy it also counts how the atoms share the space.", "Our own script averages the atoms' charges, and gives any maximum of the density on a bond between two like atoms of a non-metal or metalloid to those atoms.", "Electrons between the atoms, as in an electride, count as an atom's unless the density has a maximum there."], "values": {"mean_charges_e": {"Nb": 1.18, "Mn": -0.05, "Ru": -1.04, "Si": -0.09}, "mean_basin_volumes_Å3": {"Nb": 12.1, "Mn": 11.5, "Ru": 16.5, "Si": 13.1}}, "structure": {"cell": {"a": 5.969}, "sites": [["Nb", "4a", 0, 0, 0], ["Mn", "4c", 0.25, 0.25, 0.25], ["Ru", "4d", 0.75, 0.75, 0.75], ["Si", "4b", 0.5, 0.5, 0.5]], "relaxed_in": "r²SCAN", "starting_structure": "a calculated one from the Open Quantum Materials Database"}, "ground_state": {"method": "r²SCAN", "program": "our DFT code", "energy_above_hull_meV_per_atom": 129, "magnetic_order": "none"}, "run_times": {"this_property": ["Our DFT code, r²SCAN single point with Bader charges (4 atoms, 16×16×16 k-mesh): 13 s on 4 vCPUs (AMD EPYC)."]}}